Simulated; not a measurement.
{"formula": "EuAg2Zn3", "space_group": "P6/mmm", "property": "electric field gradients and quadrupole couplings", "method": {"name": "r²SCAN", "program": "dft", "known_error": "In our tests on 74 crystals, none a known magnet or with a U, 83 quadrupole couplings lay typically 10% from the measured ones, but small ones can be far off, and in four salts with nearly degenerate d orbitals Fe's Mössbauer splittings were mostly 1.6 to 3 times too large."}, "notes": ["The gradients are for atoms at rest. Vzz is the tensor's principal value of largest size. A coupling is the size of eQVzz/h, for the isotope's tabulated quadrupole moment Q (Stone, IAEA, INDC(NDS)-0833, 2021).", "Spin–orbit coupling is left out, which can move the gradients at and beside Eu. In our tests it moved some heavy elements' by next to nothing, and Bi's in Bi₂Se₃ by over half.", "We haven't compared a gradient at Eu with measurement, so the known error doesn't cover it.", "The gradients are those of the magnetic state, whose order, uneven filling of the orbitals or slight distortion can give a site a gradient or an asymmetry that the structure's symmetry forbids. Where it makes a site's atoms differ, the largest is given. An NQR line leaves out the hyperfine field of that order, which would split it.", "The remaining notes are on the crystal's structure and ground state.", "r²SCAN puts Eu's filled 4f levels too high, which narrows the gap of a compound of divalent Eu or closes it, and its volume can be 5% too small.", "r²SCAN can choose the wrong magnetic order in a metal."], "caution": "Some of these results are doubtful; see the notes after them.", "values": {"sites": {"Eu": {"Vzz_1e21_V_per_m2": 7.44, "asymmetry": 0.0, "isotope": "151Eu", "quadrupole_coupling_size_MHz": 162, "highest_NQR_line_MHz": 48.7}, "Ag": {"Vzz_1e21_V_per_m2": -6.35, "asymmetry": 0.0}, "Zn": {"Vzz_1e21_V_per_m2": 3.39, "asymmetry": 0.99, "isotope": "67Zn", "quadrupole_coupling_size_MHz": 10.0, "highest_NQR_line_MHz": 2.65}}}, "structure": {"cell": {"a": 5.44, "c": 4.442}, "sites": [["Eu", "1a", 0, 0, 0], ["Ag", "2c", "1/3", "2/3", 0], ["Zn", "3g", 0.5, 0, 0.5]], "relaxed_in": "r²SCAN", "starting_structure": "a calculated one from the Open Quantum Materials Database"}, "ground_state": {"method": "r²SCAN", "program": "dft", "energy_above_hull_meV_per_atom": 1, "magnetic_order": "ferromagnetic", "kind_of_order_is_decided_in_this_method": false}, "notes_on_the_results": {"notes": ["At Eu and Ag, a coarser mesh of k-points may change the gradient by up to a quarter, or by 0.04 × 10²¹ V/m² where it is small.", "Where the asymmetry is near 1, Vzz's sign and axis say little.", "The remaining notes are on the crystal's structure and ground state.", "The magnetic order is undecided, since the lowest states are too close to rank with confidence."]}, "run_times": {"this_property": ["r²SCAN single point with electric field gradients, 2 runs (6 atoms, spin-polarised): 52 s (4,275 k-points) and 54 s (2,016 k-points) on 16 vCPUs (Intel Xeon)."]}}